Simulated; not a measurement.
{"formula": "Cs2CaZn3F12", "space_group": "R-3m", "property": "electric field gradients and quadrupole couplings", "method": {"name": "r²SCAN", "program": "dft", "known_error": "In our tests on 74 crystals, none a known magnet or with a U, 83 quadrupole couplings lay typically 10% from the measured ones, but small ones can be far off, and in four salts with nearly degenerate d orbitals Fe's Mössbauer splittings were mostly 1.6 to 3 times too large."}, "notes": ["The gradients are for atoms at rest. Vzz is the tensor's principal value of largest size. A coupling is the size of eQVzz/h, for the isotope's tabulated quadrupole moment Q (Stone, IAEA, INDC(NDS)-0833, 2021). A site's number counts its element's sites in the structure's order.", "The gradients are those of the magnetic state, whose order, uneven filling of the orbitals or slight distortion can give a site a gradient or an asymmetry that the structure's symmetry forbids. Where it makes a site's atoms differ, the largest is given. An NQR line leaves out the hyperfine field of that order, which would split it.", "The remaining notes are on the crystal's structure and ground state.", "Without a U, r²SCAN can turn an insulating oxide or halide with moments into a metal.", "r²SCAN can give a metal moments that are too large, or that the real one lacks, and can choose the wrong order."], "caution": "Some of these results are doubtful; see the notes after them.", "values": {"sites": {"Cs": {"Vzz_1e21_V_per_m2": -0.85, "asymmetry": 0.0, "isotope": "133Cs", "quadrupole_coupling_size_MHz": 0.07, "highest_NQR_line_MHz": 0.015}, "Ca": {"Vzz_1e21_V_per_m2": 2.93, "asymmetry": 0.0, "isotope": "43Ca", "quadrupole_coupling_size_MHz": 2.89, "highest_NQR_line_MHz": 0.619}, "Zn": {"Vzz_1e21_V_per_m2": -0.93, "asymmetry": 0.38, "Vzz_axis": "at 89° to its shortest bond (to F)", "isotope": "67Zn", "quadrupole_coupling_size_MHz": 2.73, "highest_NQR_line_MHz": 0.798}, "F1": {"Vzz_1e21_V_per_m2": 15.2, "asymmetry": 0.19}, "F2": {"Vzz_1e21_V_per_m2": 11.4, "asymmetry": 0.12}}}, "structure": {"cell": {"a": 7.465, "c": 18.015}, "sites": [["Cs", "6c", 0, 0, 0.3856], ["Ca", "3a", 0, 0, 0], ["Zn", "9d", 0.5, 0, 0.5], ["F", "18h", 0.1281, 0.8719, 0.173], ["F", "18h", 0.1525, 0.8475, 0.9391]], "relaxed_in": "r²SCAN", "starting_structure": "a calculated one from the Alexandria database"}, "ground_state": {"method": "r²SCAN", "program": "dft", "energy_above_hull_meV_per_atom": 24, "magnetic_order": "ferromagnetic", "kind_of_order_is_decided_in_this_method": false}, "notes_on_the_results": {"notes": ["At Zn, a coarser mesh of k-points changes the gradient by 16%.", "At Cs, Ca, F1 and F2, a coarser mesh of k-points may change the gradient by up to a quarter, or by 0.04 × 10²¹ V/m² where it is small.", "The remaining notes are on the crystal's structure and ground state.", "The magnetic order is undecided, since the lowest states are too close to rank with confidence.", "The ground state's Fermi level lies about 0.5 eV below a gap of about 5.8 eV, with 2 holes between them for every 18 atoms."]}, "run_times": {"this_property": ["r²SCAN single point with electric field gradients, 2 runs (18 atoms, spin-polarised): 24 s (7×7×7 k-mesh) and 78 s (9×9×9 k-mesh) on 16 vCPUs."]}}